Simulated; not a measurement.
{"formula": "Li8Pb3", "space_group": "R-3m", "property": "optical response and colour of a metal", "method": {"name": "r²SCAN", "program": "dft", "known_error": "In our tests on 21 metals, its reflectance near 633 nm missed the measured one by 4 percentage points in the median, but by 19 to 28 in copper, TiN and AuAl₂, and in an earlier test by 38 in VN."}, "notes": ["The spectrum is that of independent particles, without local fields or spin–orbit coupling. The free electrons' damping isn't calculated, but taken as 0.1 eV. The transitions between bands are smeared by 0.1 eV, and their lifetimes, which would smooth peaks and dips, are left out.", "A reflectance is a flat surface's at normal incidence, and the colour is that of its mirror reflection in daylight. They and ε are means over polarisations. The film is free-standing and has that mean ε, and the sunlight is AM1.5G. The sphere is far smaller than the wavelength, and a value for a range is a mean over photon energy. The dip is the lowest clear local minimum from 390 to 750 nm, and its place is only rough.", "The lowest plasmon is taken as the first energy at which ε₁ rises through zero with an ε₂ under 2, or under 5 if that zero is sharp. The strongest peak of energy loss can lie far higher. Over 8 eV ε₁ often grazes zero, so the plasmon can be many eV wide, and another zero could have counted. Its energy hasn't been tested against measurement."], "values": {"unscreened_plasma_energy_of_free_electrons_eV": 4.0, "least_unscreened_plasma_energy_over_polarisations_eV": 2.77, "polarisation_of_plasmon_and_onset": "across c", "lowest_plasmon_eV": 11.63, "interband_onset_eV": null, "reflectance_percent": {"450 nm": 48, "550 nm": 30, "633 nm": 42, "650 nm": 43}, "permittivity_at_633_nm": {"ε1": -2.1, "ε2": 10}, "dip_in_reflectance": {"wavelength_nm": 540, "reflectance_percent": 30}, "interband_ε2": {"0.5 eV": 52, "0.75 eV": 19, "1 eV": 25, "1.25 eV": 17, "1.5 eV": 17, "2 eV": 9.5, "3 eV": 20, "5 eV": 4.5}, "plasmonic_quality_−ε1/ε2_at_633_nm": 0.2, "colour_CIELAB": {"L*": 65, "a*": 16, "b*": -15, "C*": 22}, "sunlight_absorbed_by_an_opaque_piece_percent": 47, "daylight_through_a_10_nm_film_percent": 48, "width_of_hyperbolic_range_eV": 0.0, "absorption_of_a_small_sphere_in_water_um2_per_um3": {"400 to 700 nm": 14, "700 to 1350 nm": 11}, "mean_interband_ε2_from_800_to_2500_nm": 23}, "structure": {"cell": {"a": 4.742, "c": 32.027}, "sites": [["Li", "6c", 0, 0, 0.0883], ["Li", "6c", 0, 0, 0.1787], ["Li", "6c", 0, 0, 0.273], ["Li", "6c", 0, 0, 0.362], ["Pb", "3a", 0, 0, 0], ["Pb", "6c", 0, 0, 0.4528]], "relaxed_in": "r²SCAN", "starting_structure": "a measured one from the Crystallography Open Database"}, "ground_state": {"method": "r²SCAN", "program": "dft", "energy_above_hull_meV_per_atom": 0, "magnetic_order": "none"}, "notes_on_the_results": {"notes": ["The free electrons' plasma energy is 4.00 eV (4.5 across c and 2.8 along c). The plasmon is given for light polarised across c, where the crystal conducts best. That polarisation's ε₁ first rises through zero at 1.86 eV, but with an ε₂ of 6.3 that is too damped to count as a plasmon. The lowest zero that is sharp, or has little loss, is the plasmon at 11.63 eV.", "Up to 8 eV, the mean ε₂ of the transitions between bands has local peaks of 52 at 0.5 eV and 21 at 2.9 eV. For light polarised across c, the ε₂ of the transitions between bands is already over 1 at 0.3 eV, the lowest energy that is looked at, so no onset is given. A clear window, in which it stays under 1 just above the plasmon, is looked for only where the plasmon lies under 5 eV.", "At 633 nm, by axis, ε is 0.55 + 6.0i across c and −7.4 + 19i along c. Depending on the polarisation, it reflects 32% across c and 61% along c, a contrast of 30 points by the unrounded values.", "Between 0.5 and 5 eV, a small sphere of it in water absorbs with its most prominent peak at 2.01 eV, where its cross-section for each volume is 20 μm² per μm³ and ε is 0.84 + 5.5i for the polarisation that absorbs most. By 5 eV that cross-section has risen further, to 120. The sphere's plasmon needs ε₁ near −3.5 and a small ε₂.", "From 0.80 eV to 1.49 eV, ε₁ is negative for one polarisation and positive for another, and that is the widest of several such stretches. But to count as hyperbolic it has to be larger in size than ε₂ in both, and no such range is 0.05 eV wide. Within that stretch it comes nearest at 0.96 eV, where ε is −11 + 22i across c and 13 + 31i along c."]}, "run_times": {"this_property": ["r²SCAN single point with independent-particle optics (11 atoms, 392 k-points, 61 empty bands): 7.5 min on 4 vCPUs (Intel Xeon)."]}}